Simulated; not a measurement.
{"formula": "CrGa2Al8", "space_group": "C2/m", "property": "plasma frequency and Fermi velocity", "method": {"name": "r²SCAN", "program": "The DFT code and BoltzTraP2 26.3.1", "known_error": "In our tests on 28 metals, its plasma frequencies missed the measured ones by 13% in the median and were mostly too high, most of all in the magnets Fe and FeSn, at 1.7 and 2.6 times the measured."}, "notes": ["BoltzTraP2 interpolated the bands from 9965 irreducible k-points. The sums over the Fermi surface are at 300 K, without spin–orbit coupling. The plasma frequency is Drude's, unscreened. All electrons are taken to have one mean free path λ, which isn't calculated. Correlations that make electrons heavier are left out.", "These are the figures of the magnetic order that is given, and can change much with that order.", "The remaining notes are on the crystal's structure and ground state.", "r²SCAN puts the magnetic metals Cr, Fe and Co too low in energy beside many of their compounds, so one that has been made can seem unstable, most of all where that element is among its competing phases.", "r²SCAN can give a metal moments that are too large, or that the real one lacks, and can choose the wrong order."], "values": {"plasma_frequency_eV": 4.95, "rms_fermi_velocity_1e5_m_per_s": 6.59, "resistivity_times_mean_free_path_1e-16_ohm_m2": 14.5, "lowest_plasma_frequency_eV": 4.06, "highest_plasma_frequency_eV": 5.82, "resistivity_times_mean_free_path_along_best_axis_1e-16_ohm_m2": 11.1, "resistivity_times_mean_free_path_along_worst_axis_1e-16_ohm_m2": 18.9}, "structure": {"cell": {"a": 14.168, "b": 3.958, "c": 6.337, "beta": 103.39}, "sites": [["Cr", "2a", 0, 0, 0], ["Ga", "4i", 0.2816, 0, 0.3793], ["Al", "4i", 0.0897, 0, 0.432], ["Al", "4i", 0.1783, 0, 0.9001], ["Al", "4i", 0.3662, 0, 0.8357], ["Al", "4i", 0.4583, 0, 0.2742]], "relaxed_in": "r²SCAN", "starting_structure": "a calculated one from the Alexandria database"}, "ground_state": {"method": "r²SCAN", "program": "dft", "energy_above_hull_meV_per_atom": 60, "magnetic_order": "antiferromagnetic"}, "notes_on_the_results": {"notes": ["The plasma frequency is 5.82 eV along b, 4.80 along a and 4.06 normal to the ab plane, with a root mean square of 4.95. On their own k-mesh, these sums have 0.34 states per eV and atom at the Fermi level.", "The resistivity times λ is 11.1 × 10⁻¹⁶ Ω m² along b, 15.8 at 3° from a and 18.9 at 3° from the normal to the ab plane, with a harmonic mean of 14.5."]}, "run_times": {"this_property": ["r²SCAN single point with band energies, 32 runs (22 atoms, 280 k-points, spin-polarised): from 32 s (bands at 72 k-points) to 88 s (bands at 623 k-points) on 16 vCPUs (AMD EPYC), summing to 37 min.", "BoltzTraP2, band interpolation and Boltzmann transport, 4 runs (22 atoms, 24 bands): from 8 s (72 irreducible k-points) to 22 s (1,302 irreducible k-points) on 4 vCPUs (AMD EPYC), summing to 51 s.", "BoltzTraP2, band interpolation and Boltzmann transport, 2 runs (22 atoms, 24 bands): 71 s (3,578 irreducible k-points) and 4.8 min (9,965 irreducible k-points) on 32 vCPUs.", "Together these used 13 vCPU-hours."]}}